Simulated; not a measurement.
{"formula": "Ti3Ir5", "space_group": "Cmmm", "property": "orbital make-up of the electronic states", "method": {"name": "r²SCAN, with Löwdin's projections of the states", "program": "our DFT code", "known_error": "In our tests on 61 crystals, our DFT code and VASP agreed within 0.05 eV on a centre and 1 point on a share nine times in ten, but another choice of orbitals often changes a share by 10 to 60% of itself, and typically moves a centre by 0.1 eV, or by 0.3 for an early metal's d and 0.7 for a metal's p."}, "notes": ["Our DFT code projects the states on free atoms' orbitals, made orthogonal by Löwdin's method, and our own script averages over energy, so counts and shares are approximate.", "A shell's centre is the mean energy of the middle 80% of its filled states, over all its element's atoms, and its marks are the means around their 10% and 90% points. Its count includes its share of the bonds, so a formally empty shell has one too.", "Energies are from the Fermi level, and states are counted down to −12 eV, or −17 for Ti 3d. A shell may have gaps between its marks, so its centre is a mean and needn't be a level. Weight in a distant band can pull a mark far out, and the centre too.", "Densities of states are of both spins, and are converged to about 5%, except beside narrow peaks and in dips. Those at the Fermi level are averaged over about 0.1 eV, so beside a steep edge they take in its tail.", "The rest of the states lies in shells that aren't named, such as most elements' outer s, or in no orbital, as between the atoms. Most metals' empty p shells aren't projected on, so their neighbours' counts and shares take in part of that weight.", "These states are calculated without spin–orbit coupling, which would split Ir 5d."], "values": {"filled_shells": {"Ti 3d": {"electrons_per_atom": 2.8, "centre_eV": -3.01, "lower_mark_eV": -5.7, "upper_mark_eV": -0.8}, "Ir 5d": {"electrons_per_atom": 7.9, "centre_eV": -3.52, "lower_mark_eV": -5.7, "upper_mark_eV": -1.3}}, "states_at_the_fermi_level_per_eV_per_atom": 0.46, "mean_states_per_eV_per_atom_in_ranges_from_the_fermi_level": {"−1.5 to 0 eV": 0.69, "−0.3 to 0 eV": 0.36, "0 to 0.3 eV": 0.51, "0 to 1.5 eV": 0.92}, "shares_at_the_fermi_level_percent": {"Ir 5d": 51, "Ti 3d": 35, "the rest": 14}, "states_at_the_fermi_level_per_eV_per_atom_of_its_element": {"Ti 3d": 0.43, "Ir 5d": 0.37}}, "structure": {"cell": {"a": 7.204, "b": 8.071, "c": 4.022}, "sites": [["Ti", "2a", 0, 0, 0], ["Ti", "4j", 0, 0.2854, 0.5], ["Ir", "2b", 0.5, 0, 0], ["Ir", "4e", 0.25, 0.25, 0], ["Ir", "4h", 0.2209, 0, 0.5]], "relaxed_in": "r²SCAN", "starting_structure": "a calculated one from the Alexandria database"}, "ground_state": {"method": "r²SCAN", "program": "our DFT code", "energy_above_hull_meV_per_atom": 0, "magnetic_order": "none"}, "notes_on_the_results": {"notes": ["Within 1.5 eV of the Fermi level the density of states, per eV and atom and averaged over about 0.1 eV, is highest (1.57) at the upper end of that range. Within 1.5 eV of the Fermi level it is lowest (0.30) at −0.25 eV."]}, "run_times": {"this_property": ["Our DFT code, r²SCAN single point with density of states (8 atoms, 441 k-points, 2,304-point k-mesh for the density of states): 17 s on 16 vCPUs (AMD EPYC)."]}}